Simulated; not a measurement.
{"material": "amorphous SiO₂/largely crystalline HfO₂ with an oxide layer of 50% Ta and 50% Zr, at 10.9×10¹⁴ cations/cm²", "family": "thinner and thicker dipole layers between amorphous silica and largely crystalline hafnia", "design": {"dopant": "Ta", "codopant": "Zr", "share": 50, "cations": 12}, "added_cations_1e14_per_cm2": {"Ta": 5.44, "Zr": 5.44}, "method": "Learned potentials made this structure. NEP89 quenched the two films, and PET-MAD relaxed them, and then, with every mass set to 25 u, melted the middle of the stack at 5000 K, held it at 3200 K for 4.5 ps, cooled it to 1400 K in 9 ps and then to 100 K, and relaxed it. r²SCAN at 500 eV (PAW, Γ point, dipole correction) then relaxed it for up to 12 steps, towards 0.12 eV/Å. Atoms tagged 0 stayed where the potentials put them, and those tagged 2 moved as one body. The undoped stacks' and crystalline oxides' values were calculated beforehand in the DFT code, with the same PAW files. A threshold shift is the vacuum step of a blank, which is the same stack with a layer of HfO₂, less this stack's. The blank's layer has as many cations as this one. What HSE06 adds to the blank is taken from a blank with eight. No cell was tested for whether bonds still join the silica to the hafnia.", "check_against_measurements": "At this dose the method failed its check. With La, Al and Y, mean shifts from the blank were 0.37 V off, where predicting no shift gives 0.29, though the three came out in the measured order. From the stack with no layer, which wasn't the check's zero, they were 0.20 V off. The measured values were interpolated or scaled from other doses, and the other elements and quantities are unchecked at this one. Measured with Ta alone, in other stacks: about +0.1 V from a cap of unknown dose (Sato et al., VLSI Symposium 2008). No measured shift was compared for Zr.", "limits": "There is no silicon channel, gate metal or fixed charge, and the layer was put at the interface by hand. The potentials have no explicit long-range electrostatics. PET-MAD's energies favour large dipoles more than r²SCAN's do, so it probably exaggerates differences between layers. The slab's free faces can set its gap. The melt's height is fixed by an assumed volume for each oxide, which the added thickness mostly repeats.", "note": "This is one small glass. Its step scatters from glass to glass by 0.6 to 1.2 V, depending on the layer, so only the mean of many is a prediction. A state's shares are as the DFT code divides it among the atoms, and another division would give other shares.", "zero_of_the_shifts": "The blank only adds HfO₂ to HfO₂, which should shift nothing, yet its vacuum step lies 0.41 ± 0.05 V from that of the stack with no layer, for an unknown cause. So the zero of these shifts is unsure by about that much, and those from the blank were mostly more negative than the measured ones. This layer's mean shift is negative from the blank and positive from the stack with no layer, so the calculation doesn't show which way it moves a threshold.", "threshold_shift_of_all_cells_V": {"mean": -0.177, "standard_error": 0.065, "cells": 128, "mean_from_the_stack_with_no_layer": 0.232}, "r2SCAN": {"vacuum_step_hafnia_less_silica_eV": -1.862, "slab_gap_eV": 3.904, "highest_filled_state_shares": {"O": 0.94, "Si": 0.0, "Hf": 0.05, "Ta": 0.0, "Zr": 0.02}, "lowest_empty_state_shares": {"O": 0.35, "Si": 0.0, "Hf": 0.08, "Ta": 0.43, "Zr": 0.13}, "threshold_shift_V": 0.254, "largest_force_left_eV_per_angstrom": 0.104, "dopants": {"Ta": {"effective_coordination_number": 4.86, "oxygen_bond_angstrom": 1.928, "share_of_its_oxygens_on_Si": 0.23, "share_of_its_oxygens_on_Hf": 0.38}, "Zr": {"effective_coordination_number": 5.42, "oxygen_bond_angstrom": 2.083, "share_of_its_oxygens_on_Si": 0.17, "share_of_its_oxygens_on_Hf": 0.62}}, "Si_O_Si_bridges": 43, "oxygens_on_one_Si": 10, "O_O_bonds": 0}, "structure_from_the_learned_potentials": {"cell_angstrom": [10.5, 10.5, 31.0], "elements": "O Si O O O O Si O O O Si O O O Si O O Si O Si O Si O O O Si O Si Si O Si Si O O O O Si O O O O O Si O O O O O Si Si Si Si O O O O O O O O Si O O Si Si Si O O Si O Si O Hf O O O Hf Hf Hf O O O Hf Hf O O O Hf Hf O O Hf O O O O Hf O O Hf Hf Hf O O O O O O Hf O Hf O O O O O Hf O Hf Hf O Hf O Hf O O O O O O Hf O Hf O O O O O Hf Hf O O O O Ta O Ta O Zr O O O O Zr O Zr O O Ta O O O Ta O Zr Zr Ta O O O Ta O O Zr O O O O O O O O O", "tags": "101011110110010110111010100010111101110000100001001010100100000101101100222222211122122112121111122112221122211121212121212121212211221212111211111111111111111111111111111111111111111", "positions_angstrom": [[8.282, 2.444, 11.012], [9.276, 6.598, 8.891], [3.001, 0.013, 11.361], [2.996, 5.014, 5.174], [0.551, 9.897, 18.189], [10.239, 8.71, 11.656], [2.464, 6.254, 11.63], [4.546, 10.067, 18.249], [1.563, 6.036, 6.905], [8.61, 6.424, 10.384], [9.1, 3.56, 11.844], [9.256, 2.443, 7.459], [2.486, 1.594, 8.898], [9.011, 0.035, 10.184], [8.118, 1.306, 7.348], [1.029, 10.154, 9.728], [3.865, 5.675, 12.188], [5.619, 5.34, 8.445], [1.327, 9.468, 22.123], [2.551, 0.21, 9.793], [9.903, 10.018, 15.258], [3.418, 9.474, 7.428], [1.69, 1.666, 13.885], [8.483, 7.932, 8.373], [2.979, 8.899, 13.597], [4.455, 5.193, 5.877], [5.246, 6.572, 5.515], [1.819, 4.564, 6.242], [6.272, 10.364, 12.529], [4.248, 5.209, 7.535], [3.507, 9.108, 12.063], [1.033, 3.958, 10.284], [0.482, 7.897, 14.599], [2.02, 5.253, 10.404], [0.328, 7.123, 8.838], [6.394, 6.396, 11.9], [10.393, 10.082, 10.859], [1.532, 2.73, 11.286], [0.644, 3.569, 8.746], [4.739, 2.2, 7.591], [10.146, 8.079, 6.463], [4.772, 8.794, 6.852], [8.015, 6.237, 11.905], [6.522, 4.073, 7.926], [7.016, 1.912, 6.314], [3.622, 9.763, 9.031], [6.17, 6.789, 7.973], [6.535, 0.482, 11.057], [5.922, 2.996, 6.835], [5.887, 7.631, 6.6], [7.792, 1.085, 10.28], [8.675, 8.676, 6.947], [10.015, 2.887, 13.001], [8.685, 10.321, 6.996], [10.091, 4.355, 10.858], [0.257, 4.085, 6.138], [2.465, 3.141, 6.763], [1.268, 6.129, 12.735], [2.119, 8.528, 7.281], [7.323, 1.287, 8.762], [10.026, 3.853, 7.592], [3.101, 0.407, 6.695], [5.366, 3.873, 5.575], [5.305, 5.235, 11.62], [0.922, 7.451, 7.344], [1.095, 6.385, 14.34], [5.607, 3.829, 12.402], [9.201, 5.213, 7.992], [0.81, 1.998, 12.584], [5.29, 5.109, 9.996], [3.167, 1.871, 7.443], [7.318, 8.254, 6.109], [9.59, 2.502, 24.296], [8.236, 9.506, 25.757], [2.985, 6.002, 25.767], [8.235, 6.001, 25.758], [9.603, 6.001, 24.29], [6.934, 4.249, 25.396], [9.603, 9.503, 24.288], [6.801, 5.92, 21.561], [2.384, 8.481, 16.563], [4.01, 9.456, 22.165], [1.688, 7.751, 25.397], [6.94, 7.752, 25.388], [6.846, 3.613, 19.674], [8.177, 0.766, 23.806], [5.786, 2.504, 25.825], [7.974, 7.913, 21.566], [5.864, 5.492, 16.475], [2.927, 4.244, 23.816], [0.766, 7.57, 20.26], [1.681, 0.754, 25.404], [6.17, 6.231, 18.381], [6.684, 9.541, 21.919], [6.99, 9.222, 17.244], [3.11, 2.191, 18.42], [2.529, 7.791, 21.609], [0.533, 2.502, 25.826], [5.456, 4.25, 24.012], [5.286, 2.455, 20.556], [2.812, 4.253, 21.76], [4.351, 6.002, 24.294], [0.207, 4.249, 24.013], [5.795, 6.007, 25.816], [4.151, 4.258, 20.103], [2.471, 9.389, 20.014], [2.94, 7.754, 23.812], [5.455, 0.756, 24.012], [4.339, 2.503, 24.303], [4.14, 2.621, 22.198], [2.551, 0.559, 21.782], [4.049, 5.933, 22.149], [5.796, 9.5, 25.818], [6.773, 2.553, 21.97], [5.466, 7.754, 24.0], [9.136, 3.542, 17.515], [6.934, 0.755, 25.395], [9.288, 2.429, 22.24], [4.35, 9.504, 24.296], [7.857, 0.749, 21.683], [2.977, 2.505, 25.785], [7.991, 2.386, 18.577], [8.178, 4.243, 23.808], [7.971, 4.276, 21.693], [0.544, 6.006, 25.82], [9.262, 9.619, 22.042], [2.984, 9.505, 25.768], [1.467, 3.986, 20.09], [0.207, 0.756, 24.013], [2.926, 0.766, 23.817], [2.543, 0.276, 18.493], [1.602, 2.447, 22.153], [1.682, 4.249, 25.403], [8.227, 2.504, 25.776], [4.009, 0.841, 20.384], [0.218, 7.753, 24.003], [6.483, 0.794, 20.071], [8.19, 7.754, 23.803], [5.149, 9.526, 20.442], [0.169, 2.5, 20.781], [9.463, 4.077, 20.322], [0.543, 9.499, 25.819], [9.122, 6.17, 19.048], [2.071, 0.512, 16.46], [3.598, 8.062, 15.192], [0.949, 5.51, 18.278], [0.451, 9.055, 16.419], [4.178, 4.879, 17.348], [9.408, 8.899, 13.459], [9.301, 6.095, 21.94], [2.863, 7.817, 11.258], [8.618, 7.151, 13.075], [1.223, 0.943, 20.109], [5.306, 6.075, 20.218], [7.867, 6.122, 16.606], [7.808, 7.609, 18.216], [9.794, 7.768, 17.083], [2.618, 6.42, 14.888], [5.69, 0.011, 16.829], [9.092, 1.255, 19.953], [7.638, 9.798, 13.162], [5.114, 9.237, 12.269], [2.657, 2.037, 15.482], [4.082, 7.625, 20.234], [2.626, 4.082, 18.147], [0.167, 9.497, 20.245], [0.189, 5.721, 20.107], [4.878, 9.548, 15.45], [8.169, 4.699, 12.434], [6.277, 3.924, 15.265], [5.328, 2.887, 14.045], [6.861, 1.493, 17.26], [1.818, 3.392, 16.422], [9.728, 5.389, 16.966], [4.555, 1.643, 15.792], [5.114, 6.957, 15.468], [5.778, 1.131, 13.445], [8.871, 8.608, 19.806], [0.193, 0.578, 12.121], [0.143, 5.407, 15.196], [6.546, 7.974, 20.011], [3.579, 3.349, 14.205], [1.534, 5.878, 21.689]]}, "structure_after_r2SCAN": {"cell_angstrom": [10.5, 10.5, 31.0], "elements": "O Si O O O O Si O O O Si O O O Si O O Si O Si O Si O O O Si O Si Si O Si Si O O O O Si O O O O O Si O O O O O Si Si Si Si O O O O O O O O Si O O Si Si Si O O Si O Si O Hf O O O Hf Hf Hf O O O Hf Hf O O O Hf Hf O O Hf O O O O Hf O O Hf Hf Hf O O O O O O Hf O Hf O O O O O Hf O Hf Hf O Hf O Hf O O O O O O Hf O Hf O O O O O Hf Hf O O O O Ta O Ta O Zr O O O O Zr O Zr O O Ta O O O Ta O Zr Zr Ta O O O Ta O O Zr O O O O O O O O O", "tags": "101011110110010110111010100010111101110000100001001010100100000101101100222222211122122112121111122112221122211121212121212121212211221212111211111111111111111111111111111111111111111", "positions_angstrom": [[8.252, 2.471, 10.989], [9.276, 6.598, 8.891], [2.954, 0.033, 11.33], [2.996, 5.014, 5.174], [0.438, 10.04, 18.01], [10.206, 8.675, 11.54], [2.466, 6.28, 11.541], [4.463, 10.23, 18.044], [1.563, 6.036, 6.905], [8.585, 6.41, 10.37], [9.078, 3.574, 11.826], [9.256, 2.443, 7.459], [2.486, 1.594, 8.898], [8.984, 0.057, 10.172], [8.118, 1.306, 7.348], [1.008, 10.158, 9.662], [3.853, 5.734, 12.169], [5.619, 5.34, 8.445], [1.188, 9.719, 21.875], [2.529, 0.211, 9.759], [9.853, 10.156, 15.061], [3.418, 9.474, 7.428], [1.669, 1.689, 13.82], [8.483, 7.932, 8.373], [2.873, 8.878, 13.463], [4.455, 5.193, 5.877], [5.246, 6.572, 5.515], [1.819, 4.564, 6.242], [6.211, 10.376, 12.471], [4.248, 5.209, 7.535], [3.468, 9.106, 11.962], [1.024, 3.953, 10.276], [0.464, 8.0, 14.471], [2.044, 5.22, 10.365], [0.328, 7.123, 8.838], [6.383, 6.41, 11.906], [10.372, 10.066, 10.789], [1.486, 2.696, 11.254], [0.644, 3.569, 8.746], [4.739, 2.2, 7.591], [10.146, 8.079, 6.463], [4.772, 8.794, 6.852], [8.004, 6.248, 11.895], [6.522, 4.073, 7.926], [7.016, 1.912, 6.314], [3.622, 9.763, 9.031], [6.17, 6.789, 7.973], [6.483, 0.516, 11.017], [5.922, 2.996, 6.835], [5.887, 7.631, 6.6], [7.767, 1.105, 10.276], [8.675, 8.676, 6.947], [9.963, 2.847, 12.973], [8.685, 10.321, 6.996], [10.096, 4.37, 10.869], [0.257, 4.085, 6.138], [2.465, 3.141, 6.763], [1.248, 6.222, 12.616], [2.119, 8.528, 7.281], [7.323, 1.287, 8.762], [10.026, 3.853, 7.592], [3.101, 0.407, 6.695], [5.366, 3.873, 5.575], [5.286, 5.269, 11.599], [0.922, 7.451, 7.344], [1.029, 6.468, 14.208], [5.572, 3.839, 12.332], [9.201, 5.213, 7.992], [0.755, 1.967, 12.54], [5.266, 5.132, 9.986], [3.167, 1.871, 7.443], [7.318, 8.254, 6.109], [9.415, 2.754, 24.042], [8.06, 9.758, 25.502], [2.809, 6.254, 25.512], [8.059, 6.254, 25.503], [9.427, 6.253, 24.035], [6.758, 4.502, 25.141], [9.427, 9.756, 24.033], [6.637, 6.102, 21.292], [2.317, 8.578, 16.467], [3.876, 9.7, 21.912], [1.513, 8.004, 25.142], [6.764, 8.005, 25.133], [6.802, 3.779, 19.414], [8.001, 1.018, 23.552], [5.61, 2.756, 25.57], [7.833, 8.122, 21.337], [5.818, 5.602, 16.248], [2.751, 4.497, 23.561], [0.676, 7.807, 19.999], [1.505, 1.006, 25.149], [6.056, 6.431, 18.119], [6.536, 9.798, 21.648], [6.905, 9.349, 17.0], [2.96, 2.329, 17.968], [2.402, 8.024, 21.358], [0.357, 2.754, 25.571], [5.28, 4.502, 23.757], [5.192, 2.698, 20.318], [2.69, 4.482, 21.495], [4.175, 6.255, 24.039], [0.031, 4.502, 23.759], [5.619, 6.26, 25.562], [4.047, 4.457, 19.832], [2.394, 9.626, 19.822], [2.764, 8.007, 23.557], [5.279, 1.008, 23.757], [4.163, 2.756, 24.048], [3.996, 2.858, 21.941], [2.44, 0.799, 21.516], [3.884, 6.182, 21.884], [5.62, 9.753, 25.563], [6.634, 2.786, 21.742], [5.29, 8.006, 23.745], [9.096, 3.649, 17.392], [6.758, 1.007, 25.14], [9.149, 2.648, 21.977], [4.174, 9.756, 24.041], [7.728, 0.981, 21.44], [2.801, 2.757, 25.53], [7.865, 2.464, 18.328], [8.002, 4.496, 23.553], [7.854, 4.511, 21.447], [0.368, 6.258, 25.566], [9.109, 9.85, 21.811], [2.809, 9.758, 25.513], [1.394, 4.175, 19.797], [0.031, 1.009, 23.758], [2.75, 1.018, 23.562], [2.418, 0.414, 18.253], [1.455, 2.687, 21.907], [1.506, 4.502, 25.148], [8.052, 2.756, 25.521], [3.897, 1.104, 20.109], [0.042, 8.005, 23.748], [6.39, 1.046, 19.784], [8.015, 8.007, 23.548], [5.028, 9.75, 20.183], [0.059, 2.724, 20.529], [9.44, 4.376, 20.203], [0.367, 9.752, 25.564], [9.03, 6.332, 18.794], [1.882, 0.576, 16.236], [3.502, 8.106, 15.069], [0.878, 5.734, 18.001], [0.392, 9.199, 16.23], [4.131, 4.962, 17.102], [9.372, 8.962, 13.338], [9.111, 6.393, 21.751], [2.872, 7.825, 11.116], [8.616, 7.175, 13.046], [1.126, 1.17, 19.841], [5.177, 6.316, 19.943], [7.791, 6.238, 16.386], [7.726, 7.779, 17.977], [9.672, 7.945, 16.872], [2.514, 6.449, 14.848], [5.586, 0.13, 16.595], [9.002, 1.433, 19.73], [7.577, 9.796, 13.077], [5.064, 9.242, 12.208], [2.558, 2.179, 15.416], [3.95, 7.858, 19.978], [2.528, 4.269, 17.873], [0.023, 9.721, 20.039], [0.131, 5.947, 19.798], [4.747, 9.619, 15.275], [8.158, 4.712, 12.435], [6.237, 3.959, 15.148], [5.268, 2.904, 13.965], [6.807, 1.592, 16.96], [1.637, 3.604, 16.177], [9.611, 5.488, 16.742], [4.464, 1.714, 15.677], [5.053, 7.036, 15.225], [5.739, 1.129, 13.414], [8.748, 8.785, 19.59], [0.172, 0.522, 12.093], [-0.005, 5.506, 14.971], [6.41, 8.17, 19.776], [3.518, 3.41, 14.108], [1.384, 6.078, 21.424]]}, "run_times": ["melt and quench of 2 cells with the learned potential PET-MAD, 64 runs (183 atoms): 2,191 to 5,471 s each on 4 vCPUs (AMD EPYC, Intel Xeon).", "r²SCAN relaxation, 128 runs (183 atoms): 156 to 1,100 s each on 16 vCPUs (AMD EPYC, Intel Xeon).", "HSE06 single point, 4 runs (183 atoms): 549 to 808 s each on 16 vCPUs (AMD EPYC)."]}